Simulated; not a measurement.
{"formula": "SrMoO4", "space_group": "I4_1/a", "property": "relaxed structure and ground state", "method": {"name": "r²SCAN+D4", "program": "dft", "in_general": "The crystal is relaxed with density functional theory in a plane-wave PAW code, using r²SCAN+D4, with spin. That is r²SCAN, a meta-GGA functional, with the D4 correction for dispersion forces. DFT starts from a learned potential's guess (PET-MAD or PET-OMat) where that lies near the starting structure, and from the starting structure too where the guess goes far. A few collinear magnetic orders are tried wherever a moment survives, and the relaxation keeps the starting symmetry unless such an order lowers it. All this is at 0 K, for perfectly ordered crystals, without zero-point energy, spin–orbit coupling or a Hubbard U. D4 adds an attraction between pairs of atoms, whose strength goes by their elements, their numbers of neighbours and their estimated charges, and a term for triples. For many elements the pairs' strength can change abruptly with the number of neighbours, which put steps of up to 40 meV per atom in the energies of their measured crystals as we scaled the cells. Such steps turned up with Be, Na, Mg, K, Ca, Cr, Mn, Fe, Co, Ni, Rb, Sr, Tc, Ru, Pd, In, Sn, Cs, Ba, Eu, Re, Os, Tl and Pb, though seldom with some of them. Smaller ones, of up to about 7 meV per atom, also turned up with some of the other elements, most often Mo and W."}, "notes": ["The dispersion term of r²SCAN+D4 can change abruptly with an atom's number of neighbours. As we scaled measured crystals' cells, this put steps of up to 14 meV per atom in the energies of some with Sr. We didn't check this crystal or its elements' references for such a step. One could make its cell and energy wrong."], "structure": {"origin_choice": 2, "cell": {"a": 5.394, "c": 11.933}, "sites": [["Sr", "4a", 0, 0.25, 0.125], ["Mo", "4b", 0, 0.25, 0.625], ["O", "16f", 0.1391, 0.0136, 0.7068]], "relaxed_in": "r²SCAN+D4", "starting_structure": "a measured one from the Crystallography Open Database", "before_relaxation": {"space_group": "I4_1/a", "origin_choice": 2, "cell": {"a": 5.395, "c": 12.026}, "sites": [["Sr", "4a", 0, 0.25, 0.125], ["Mo", "4b", 0, 0.25, 0.625], ["O", "16f", 0.1354, 0.0127, 0.7067]]}}, "values": {"volume_Å3_per_atom": 14.47, "density_g_per_cm3": 4.74, "formation_energy_eV_per_atom": -2.802, "band_gap_eV": 4.16, "least_direct_gap_eV": 4.16, "magnetic_order": "none"}, "measured": ["Measured at an unlisted temperature: a = 5.395 Å and c = 12.026 Å (Bernuy-Lopez et al., Chemistry of Materials, 2007; COD 4001303). The relaxed volume is 0.8% smaller. In the measured cell, the relaxed fractional coordinates put every atom within 0.03 Å of its measured place."], "notes_on_the_results": {"notes": ["Relaxed SrMoO₄: space group I4_1/a, 12 atoms in the primitive cell, 14.47 Å³ per atom, 4.74 g/cm³", "Neighbours: Sr has 8 O (4 at 2.57 and 4 at 2.60 Å) [SrO₈ triangular dodecahedron]. Mo has 4 O at 1.77 Å [MoO₄ tetrahedron]. O has 1 Mo at 1.77 Å and 2 Sr at 2.57 and 2.60 Å. The shortest Sr–Mo distance is 3.81 Å.", "Formation energy: −2.802 eV per atom, from fcc Sr (space group Fm-3m, ferromagnetic in r²SCAN+D4, unlike the real metal; the moments lower it by about 8 meV per atom), bcc Mo (space group Im-3m) and O₂ molecules.", "Magnetism: no moments survive from a start with parallel spins.", "Band gap (r²SCAN+D4): 4.16 eV, direct, at Γ."]}, "run_times": {"this_calculation": ["r²SCAN+D4 single point, 2 runs (12 atoms): 7 s (200 k-points) and 14 s (75 k-points, spin-polarised) on 4 vCPUs (Intel Xeon).", "r²SCAN+D4 relaxation (12 atoms, 75 k-points, 5 steps): 38 s on 4 vCPUs (Intel Xeon).", "r²SCAN+D4 single point with band energies, 2 runs (12 atoms, 75 k-points): 3 s (bands at 3 k-points) and 8 s (bands at 49 k-points) on 4 vCPUs (Intel Xeon).", "Together these used 4.7 vCPU-minutes."]}}